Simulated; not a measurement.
{"material": "amorphous Mg₀.₈La₀.₂O₁.₁ on 4H-SiC", "family": "amorphous insulators on GaN and silicon carbide", "design": {"channel": "4H-SiC", "host": "Mg", "guest": "La", "share": 0.2, "nitrogen": 0}, "what": "one cell of amorphous Mg₀.₈La₀.₂O₁.₁", "formula": "La12Mg48O66", "method": "Quenched from the melt with the learned potential PET-MAD, which also gave the vibrations, and relaxed with its cell in r²SCAN (our DFT code). The gap with vibrations is from one snapshot, so its difference from the gap at rest is noisy. A gap is at Γ. It passes over one filled level for every 20 anions, and up to as many empty ones that are spread over fewer than ten atoms. The optical permittivity is from r²SCAN in VASP.", "check_against_measurements": {"summary": "Barriers for holes were compared with 18 photoemission values from three groups, mostly of simple oxides on GaN. A change of insulator within one group's values was 0.63 eV off, against 1.03 eV for predicting no change, but among the metal oxides alone it was hardly better than predicting no change. Barriers for electrons failed the same check (1.6 eV off, no better than no change), and oxynitrides, the interface's own dipole and the other properties are unchecked.", "properties": {"barrier for holes": {"bar": "missed, with an error in a change of 0.63 eV, where 0.5 was allowed and predicting no change gives 1.03", "least_change_taken_as_resolved": "0.65 eV"}}, "failed": {"barrier for electrons": "an error in a change of 1.63 eV, against a bar of 0.50 and 1.60 for predicting no change"}}, "known_limit": "Against 12 measured cases on GaN and SiC, ten of this method's conduction edges were within about 0.8 eV, as often high as low. MgO's was about 3 eV too low, and that of an oxide of Al and Ti 1.5 eV too high. So a change in the barrier for electrons between insulators was no better than predicting none.", "caveats": ["By our own rule, a cell is partly crystallised if its cations' strongest Bragg peak is over half a perfect crystal's. Glassy ones have 0.15 to 0.4 of it, and some lie between.", "The hybrid's gaps of these glasses can miss those of real films by about 2 eV either way. Silica's is 9.9 eV against a measured 8.9 (Afanas'ev and Stesmans, 2000), and MgO's barriers on GaN are 2.3 eV for holes and 0.1 for electrons, against a measured 1.2 and 2.8 (Supardan and colleagues, 2019)."], "quench_ps": 14.4, "partly_crystallised": false, "density_g_cm3": 3.961, "optical_permittivity_zz": 3.298, "gap_ev": {"r2scan": 3.608, "hse06": 4.554, "dielectric_dependent_pbe0": 5.762, "dielectric_dependent_pbe0_with_vibrations": 5.449}, "cations": {"La": {"anions_around": 7.083, "median_bond_angstrom": 2.537}, "Mg": {"anions_around": 4.521, "median_bond_angstrom": 2.027}}, "largest_force_left_ev_angstrom": 0.038, "structure_from_learned_potential": {"lattice_angstrom": [[11.786, 0.0, 0.0], [0.0, 11.786, 0.0], [0.0, 0.0, 11.786]], "sites_fractional": [["Mg", 0.4943, 0.7543, 0.1936], ["O", 0.6838, 0.3287, 0.5899], ["Mg", 0.8227, 0.2597, 0.2941], ["O", 0.6012, 0.9678, 0.8826], ["Mg", 0.3587, 0.9433, 0.615], ["Mg", 0.1051, 0.5619, 0.6314], ["Mg", 0.9669, 0.5334, 0.9294], ["Mg", 0.3959, 0.6544, 0.6433], ["La", 0.1271, 0.0758, 0.4725], ["O", 0.1391, 0.7815, 0.3843], ["O", 0.5489, 0.7029, 0.3441], ["O", 0.282, 0.0398, 0.8603], ["Mg", 0.7501, 0.2903, 0.8149], ["La", 0.5215, 0.1245, 0.5033], ["O", 0.523, 0.4386, 0.3296], ["La", 0.8384, 0.1557, 0.5901], ["O", 0.6517, 0.7101, 0.8771], ["Mg", 0.8128, 0.4443, 0.604], ["O", 0.3503, 0.3207, 0.7528], ["La", 0.7678, 0.0674, 0.0096], ["O", 0.6771, 0.0467, 0.5968], ["O", 0.8277, 0.2722, 0.9679], ["O", 0.2214, 0.2604, 0.401], ["Mg", 0.031, 0.3671, 0.7363], ["O", 0.3318, 0.4443, 0.0213], ["O", 0.375, 0.3027, 0.2161], ["La", 0.0736, 0.3883, 0.4302], ["O", 0.4578, 0.6022, 0.1506], ["O", 0.6108, 0.1736, 0.1052], ["O", 0.1921, 0.1879, 0.1025], ["O", 0.4299, 0.8229, 0.9676], ["Mg", 0.6123, 0.8339, 0.9897], ["Mg", 0.1868, 0.6347, 0.3192], ["O", 0.4654, 0.0488, 0.706], ["O", 0.8256, 0.8735, 0.0444], ["O", 0.9321, 0.9934, 0.4824], ["La", 0.0102, 0.2726, 0.0603], ["Mg", 0.7431, 0.8408, 0.1929], ["O", 0.5828, 0.2338, 0.8149], ["O", 0.8777, 0.3279, 0.7086], ["O", 0.412, 0.5729, 0.7985], ["O", 0.1985, 0.7051, 0.1718], ["Mg", 0.1252, 0.6388, 0.0482], ["O", 0.6462, 0.7195, 0.1126], ["Mg", 0.1608, 0.8789, 0.2393], ["Mg", 0.3596, 0.48, 0.185], ["O", 0.8543, 0.6685, 0.2119], ["Mg", 0.9924, 0.9104, 0.0642], ["Mg", 0.3662, 0.3584, 0.3778], ["O", 0.4186, 0.1991, 0.9753], ["Mg", 0.6269, 0.0867, 0.7595], ["O", 0.0695, 0.2816, 0.8735], ["Mg", 0.9591, 0.1465, 0.8338], ["O", 0.8524, 0.3925, 0.1925], ["Mg", 0.8888, 0.0019, 0.3157], ["Mg", 0.2597, 0.1801, 0.258], ["Mg", 0.3742, 0.962, 0.331], ["Mg", 0.6597, 0.6278, 0.5309], ["O", 0.9903, 0.7012, 0.9643], ["O", 0.4051, 0.8121, 0.717], ["O", 0.738, 0.5112, 0.432], ["O", 0.06, 0.5295, 0.7937], ["O", 0.6598, 0.7899, 0.5427], ["Mg", 0.3604, 0.7258, 0.8498], ["Mg", 0.1706, 0.0574, 0.9912], ["O", 0.7612, 0.5964, 0.6688], ["O", 0.2222, 0.6815, 0.9185], ["Mg", 0.4467, 0.5777, 0.4], ["Mg", 0.7643, 0.4009, 0.0451], ["O", 0.8854, 0.7355, 0.4562], ["O", 0.9385, 0.248, 0.4201], ["O", 0.987, 0.8984, 0.2344], ["Mg", 0.5506, 0.294, 0.2199], ["Mg", 0.7351, 0.5758, 0.8297], ["O", 0.3784, 0.8701, 0.1975], ["Mg", 0.0833, 0.7054, 0.8266], ["Mg", 0.4005, 0.1721, 0.8119], ["Mg", 0.1857, 0.052, 0.7257], ["O", 0.8131, 0.5466, 0.9782], ["O", 0.7939, 0.1196, 0.7969], ["O", 0.647, 0.4389, 0.8554], ["O", 0.7265, 0.9274, 0.3432], ["Mg", 0.1667, 0.7712, 0.5461], ["O", 0.4825, 0.0838, 0.2917], ["O", 0.2686, 0.1242, 0.6012], ["La", 0.663, 0.5612, 0.2392], ["Mg", 0.9784, 0.7569, 0.3201], ["O", 0.9933, 0.0692, 0.9811], ["Mg", 0.4302, 0.9401, 0.8343], ["Mg", 0.6575, 0.0783, 0.2532], ["O", 0.8472, 0.8511, 0.6665], ["O", 0.8279, 0.1144, 0.2106], ["Mg", 0.9478, 0.5283, 0.1836], ["Mg", 0.288, 0.8027, 0.0661], ["O", 0.2991, 0.5127, 0.3417], ["O", 0.149, 0.3872, 0.6184], ["O", 0.1639, 0.9138, 0.0679], ["O", 0.4374, 0.3082, 0.5208], ["O", 0.6036, 0.4077, 0.0914], ["O", 0.0537, 0.4839, 0.0603], ["O", 0.0494, 0.7374, 0.6684], ["O", 0.5066, 0.5689, 0.557], ["Mg", 0.888, 0.5798, 0.414], ["La", 0.6679, 0.838, 0.7248], ["La", 0.5249, 0.4035, 0.6944], ["O", 0.2466, 0.6329, 0.583], ["Mg", 0.6299, 0.3744, 0.4409], ["O", 0.2242, 0.0257, 0.3127], ["Mg", 0.998, 0.9137, 0.6435], ["O", 0.9595, 0.5199, 0.5534], ["O", 0.4448, 0.9333, 0.4739], ["O", 0.6616, 0.2364, 0.3473], ["O", 0.1819, 0.9236, 0.6072], ["O", 0.6226, 0.9461, 0.128], ["La", 0.25, 0.4592, 0.8503], ["La", 0.4582, 0.0369, 0.0898], ["O", 0.0231, 0.075, 0.6971], ["Mg", 0.2855, 0.2867, 0.5999], ["La", 0.5271, 0.5651, 0.9777], ["Mg", 0.3173, 0.286, 0.0607], ["Mg", 0.5646, 0.2764, 0.9768], ["Mg", 0.8959, 0.6918, 0.6193], ["Mg", 0.8022, 0.8752, 0.496], ["Mg", 0.5801, 0.8488, 0.4183], ["Mg", 0.8337, 0.7055, 0.036], ["O", 0.0308, 0.5586, 0.3241]]}, "structure_after_r2scan": {"lattice_angstrom": [[11.687, -0.02, 0.043], [-0.02, 11.709, 0.043], [0.043, 0.043, 11.917]], "sites_fractional": [["Mg", 0.4997, 0.759, 0.1919], ["O", 0.684, 0.327, 0.5905], ["Mg", 0.8217, 0.2618, 0.2982], ["O", 0.6014, 0.9701, 0.8854], ["Mg", 0.3595, 0.9435, 0.6176], ["Mg", 0.1077, 0.5631, 0.6324], ["Mg", 0.9661, 0.5293, 0.9298], ["Mg", 0.3978, 0.6558, 0.6433], ["La", 0.1279, 0.0781, 0.4727], ["O", 0.1393, 0.7826, 0.3829], ["O", 0.55, 0.7031, 0.3424], ["O", 0.2803, 0.039, 0.8568], ["Mg", 0.7498, 0.2911, 0.817], ["La", 0.5214, 0.1229, 0.5033], ["O", 0.5203, 0.4397, 0.3276], ["La", 0.8413, 0.157, 0.5919], ["O", 0.66, 0.7129, 0.8775], ["Mg", 0.8139, 0.4427, 0.6038], ["O", 0.3515, 0.321, 0.7523], ["La", 0.7666, 0.0675, 0.0077], ["O", 0.6789, 0.0481, 0.5967], ["O", 0.827, 0.2729, 0.9681], ["O", 0.2216, 0.26, 0.3991], ["Mg", 0.0338, 0.3661, 0.7372], ["O", 0.3347, 0.4444, 0.0213], ["O", 0.3743, 0.3018, 0.215], ["La", 0.0776, 0.3921, 0.4332], ["O", 0.4533, 0.6091, 0.1475], ["O", 0.6104, 0.172, 0.1051], ["O", 0.1886, 0.1872, 0.1048], ["O", 0.4304, 0.8213, 0.9684], ["Mg", 0.6176, 0.8351, 0.9901], ["Mg", 0.1866, 0.6363, 0.3162], ["O", 0.4674, 0.0488, 0.7072], ["O", 0.8242, 0.874, 0.0418], ["O", 0.9337, 0.9953, 0.4808], ["La", 0.007, 0.2692, 0.0611], ["Mg", 0.7498, 0.8371, 0.1937], ["O", 0.5809, 0.2332, 0.8187], ["O", 0.8793, 0.328, 0.7107], ["O", 0.4138, 0.5738, 0.798], ["O", 0.1886, 0.7063, 0.1703], ["Mg", 0.1221, 0.6384, 0.0461], ["O", 0.6508, 0.7153, 0.1087], ["Mg", 0.1604, 0.88, 0.2366], ["Mg", 0.3642, 0.4799, 0.1853], ["O", 0.8548, 0.6702, 0.2106], ["Mg", 0.9924, 0.9098, 0.0634], ["Mg", 0.366, 0.3573, 0.3758], ["O", 0.4142, 0.1953, 0.9772], ["Mg", 0.6276, 0.0885, 0.7601], ["O", 0.0733, 0.2825, 0.8751], ["Mg", 0.9598, 0.1487, 0.8333], ["O", 0.8469, 0.3952, 0.1952], ["Mg", 0.8894, 0.0039, 0.3153], ["Mg", 0.2579, 0.1798, 0.2576], ["Mg", 0.3713, 0.9591, 0.3337], ["Mg", 0.6611, 0.6278, 0.5298], ["O", 0.987, 0.6992, 0.9618], ["O", 0.4072, 0.8126, 0.7192], ["O", 0.737, 0.5093, 0.4323], ["O", 0.0604, 0.5285, 0.7938], ["O", 0.6574, 0.7908, 0.5434], ["Mg", 0.3603, 0.7258, 0.8504], ["Mg", 0.1711, 0.0592, 0.9884], ["O", 0.7604, 0.5943, 0.6676], ["O", 0.2206, 0.6784, 0.9169], ["Mg", 0.4445, 0.5789, 0.4017], ["Mg", 0.7627, 0.399, 0.0482], ["O", 0.8831, 0.7349, 0.4546], ["O", 0.9391, 0.2519, 0.4231], ["O", 0.9834, 0.8979, 0.2318], ["Mg", 0.5502, 0.291, 0.2204], ["Mg", 0.7376, 0.5749, 0.8278], ["O", 0.3741, 0.8674, 0.2007], ["Mg", 0.0813, 0.7045, 0.8257], ["Mg", 0.4025, 0.1728, 0.8138], ["Mg", 0.1869, 0.0561, 0.7231], ["O", 0.8107, 0.5429, 0.9768], ["O", 0.7936, 0.1196, 0.7991], ["O", 0.6452, 0.4395, 0.8546], ["O", 0.7268, 0.9281, 0.3432], ["Mg", 0.1672, 0.7725, 0.5427], ["O", 0.4802, 0.0827, 0.2924], ["O", 0.2736, 0.1246, 0.5983], ["La", 0.6645, 0.559, 0.24], ["Mg", 0.9783, 0.7564, 0.3191], ["O", 0.9924, 0.0695, 0.9795], ["Mg", 0.4309, 0.941, 0.836], ["Mg", 0.6577, 0.0761, 0.253], ["O", 0.8484, 0.8511, 0.6641], ["O", 0.8308, 0.1183, 0.2106], ["Mg", 0.9483, 0.5286, 0.1844], ["Mg", 0.2882, 0.7994, 0.0683], ["O", 0.2971, 0.5123, 0.3398], ["O", 0.1513, 0.3873, 0.6186], ["O", 0.1659, 0.9157, 0.0668], ["O", 0.4417, 0.31, 0.5173], ["O", 0.6008, 0.4076, 0.093], ["O", 0.0529, 0.4811, 0.0604], ["O", 0.0508, 0.7357, 0.6678], ["O", 0.5072, 0.5675, 0.556], ["Mg", 0.8881, 0.5781, 0.4146], ["La", 0.6674, 0.8393, 0.7236], ["La", 0.5271, 0.4058, 0.696], ["O", 0.2499, 0.6344, 0.5783], ["Mg", 0.6225, 0.3737, 0.4441], ["O", 0.2214, 0.0256, 0.3127], ["Mg", 0.0005, 0.9139, 0.6445], ["O", 0.9608, 0.5221, 0.5539], ["O", 0.4429, 0.9308, 0.4751], ["O", 0.6589, 0.2356, 0.3489], ["O", 0.1806, 0.9243, 0.6079], ["O", 0.6199, 0.9389, 0.1334], ["La", 0.2499, 0.4574, 0.8539], ["La", 0.4558, 0.0336, 0.0939], ["O", 0.0233, 0.0791, 0.6958], ["Mg", 0.2898, 0.2884, 0.6007], ["La", 0.5292, 0.5688, 0.9792], ["Mg", 0.3154, 0.2862, 0.0621], ["Mg", 0.5609, 0.2763, 0.9783], ["Mg", 0.897, 0.6904, 0.6164], ["Mg", 0.8026, 0.8765, 0.4965], ["Mg", 0.5802, 0.8481, 0.4176], ["Mg", 0.8276, 0.7038, 0.031], ["O", 0.0303, 0.5579, 0.3237]]}, "run_times": ["r²SCAN and HSE06 on the channel's crystal in our DFT code (8 atoms): 8 s on 16 vCPUs (Intel Xeon).", "melt, quench and vibrations of the glass with PET-MAD, 6 runs (126 atoms): 1,002 to 2,464 s each on 4 vCPUs (AMD EPYC, Intel Xeon).", "r²SCAN relaxation of the glass in our DFT code, 6 runs (126 atoms): 178 to 383 s each on 16 vCPUs (AMD EPYC, Intel Xeon).", "levels of the glass in our DFT code, once with HSE06 and twice with dielectric-dependent PBE0, 6 runs (126 atoms): 284 to 640 s each on 16 vCPUs (AMD EPYC, Intel Xeon).", "melt and quench of the insulator on the channel with PET-MAD, 10 runs (285 atoms): 657 to 2,538 s each on 16 vCPUs (AMD EPYC, Intel Xeon).", "r²SCAN relaxation of the stack in our DFT code, 10 runs (381 atoms): 284 to 684 s each on 16 vCPUs (Intel Xeon)."]}